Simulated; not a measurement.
{"formula": "YRh2Al", "space_group": "Fm-3m", "property": "orbital make-up of the electronic states", "method": {"name": "r²SCAN, with Löwdin's projections of the states", "program": "our DFT code", "known_error": "In our tests on 61 crystals, our DFT code and VASP agreed within 0.05 eV on a centre and 1 point on a share nine times in ten, but another choice of orbitals often changes a share by 10 to 60% of itself, and typically moves a centre by 0.1 eV, or by 0.3 for an early metal's d and 0.7 for a metal's p."}, "notes": ["Our DFT code projects the states on free atoms' orbitals, made orthogonal by Löwdin's method, and our own script averages over energy, so counts and shares are approximate.", "A shell's centre is the mean energy of the middle 80% of its filled states, over all its element's atoms, and its marks are the means around their 10% and 90% points. Its count includes its share of the bonds, so a formally empty shell has one too.", "Energies are from the Fermi level, and states are counted down to −12 eV, or −17 for Y 4d and Al 3p. A shell may have gaps between its marks, so its centre is a mean and needn't be a level. Weight in a distant band can pull a mark far out, and the centre too.", "Densities of states are of both spins, and are converged to about 5%, except beside narrow peaks and in dips. Those at the Fermi level are averaged over about 0.1 eV, so beside a steep edge they take in its tail.", "The rest of the states lies in shells that aren't named, such as most elements' outer s, or in no orbital, as between the atoms. Most metals' empty p shells aren't projected on, so their neighbours' counts and shares take in part of that weight.", "The d shell of Y is wide enough to take in part of the neighbours' states, so its weight in the filled states and at the Fermi level can be too high."], "structure": {"cell": {"a": 6.418}, "sites": [["Y", "4a", 0, 0, 0], ["Rh", "8c", 0.25, 0.25, 0.25], ["Al", "4b", 0.5, 0.5, 0.5]], "relaxed_in": "r²SCAN", "starting_structure": "a calculated one from the Open Quantum Materials Database"}, "values": {"filled_shells": {"Y 4d": {"electrons_per_atom": 2.2, "centre_eV": -3.25, "lower_mark_eV": -5.8, "upper_mark_eV": -0.9}, "Rh 4d": {"electrons_per_atom": 8.4, "centre_eV": -2.84, "lower_mark_eV": -4.3, "upper_mark_eV": -1.6}, "Al 3p": {"electrons_per_atom": 2.0, "centre_eV": -3.43, "lower_mark_eV": -4.8, "upper_mark_eV": -0.9}}, "states_at_the_fermi_level_per_eV_per_atom": 0.18, "mean_states_per_eV_per_atom_in_ranges_from_the_fermi_level": {"−1.5 to 0 eV": 0.39, "−0.3 to 0 eV": 0.12, "0 to 0.3 eV": 0.43, "0 to 1.5 eV": 0.54}, "shares_at_the_fermi_level_percent": {"Y 4d": 32, "Al 3p": 31, "Rh 4d": 28, "the rest": 9}, "states_at_the_fermi_level_per_eV_per_atom_of_its_element": {"Y 4d": 0.22, "Rh 4d": 0.1, "Al 3p": 0.22}}, "ground_state": {"method": "r²SCAN", "program": "our DFT code", "energy_above_hull_meV_per_atom": 97, "magnetic_order": "none"}, "notes_on_the_results": {"notes": ["Within 1.5 eV of the Fermi level the density of states, per eV and atom and averaged over about 0.1 eV, is highest (0.94) at +0.35 eV. It stays above half of that from +0.18 to +0.88 eV. Within 1.5 eV of the Fermi level it is lowest (0.12) at −0.15 eV."]}, "run_times": {"this_property": ["Our DFT code, r²SCAN single point with density of states (4 atoms, 10×10×10 k-mesh, 18×18×18 k-mesh for the density of states): 14 s on 4 vCPUs (Intel Xeon)."]}}